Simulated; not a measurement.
{"formula": "EuRh3B2", "space_group": "P6/mmm", "property": "plasma frequency and Fermi velocity", "method": {"name": "r²SCAN", "program": "The DFT code and BoltzTraP2 26.3.1", "known_error": "In our tests on 28 metals, its plasma frequencies missed the measured ones by 13% in the median and were mostly too high, most of all in the magnets Fe and FeSn, at 1.7 and 2.6 times the measured."}, "notes": ["BoltzTraP2 interpolated the bands from 528 irreducible k-points. The sums over the Fermi surface are at 300 K, without spin–orbit coupling. The plasma frequency is Drude's, unscreened. All electrons are taken to have one mean free path λ, which isn't calculated. Correlations that make electrons heavier are left out.", "These are the figures of the magnetic order that is given, and can change much with that order.", "The remaining notes are on the crystal's structure and ground state.", "r²SCAN puts Eu's filled 4f levels too high, which narrows the gap of a compound of divalent Eu or closes it, and its volume can be 5% too small. It also binds trivalent Eu too weakly, by about 0.6 eV for each Eu atom beyond its usual error, in our test against measurement.", "r²SCAN can choose the wrong magnetic order in a metal."], "structure": {"cell": {"a": 5.609, "c": 2.929}, "sites": [["Eu", "1a", 0, 0, 0], ["Rh", "3g", 0.5, 0, 0.5], ["B", "2c", "1/3", "2/3", 0]], "relaxed_in": "r²SCAN", "starting_structure": "a measured one from the Crystallography Open Database"}, "values": {"plasma_frequency_eV": 3.17, "rms_fermi_velocity_1e5_m_per_s": 3.88, "resistivity_times_mean_free_path_1e-16_ohm_m2": 23.4, "lowest_plasma_frequency_eV": 2.74, "highest_plasma_frequency_eV": 3.88, "resistivity_times_mean_free_path_along_best_axis_1e-16_ohm_m2": 16.0, "resistivity_times_mean_free_path_along_worst_axis_1e-16_ohm_m2": 30.5, "spin_polarisation_of_current_percent": -34}, "ground_state": {"method": "r²SCAN", "program": "dft", "energy_above_hull_meV_per_atom": 0, "magnetic_order": "ferromagnetic"}, "notes_on_the_results": {"notes": ["The plasma frequency is 2.74 eV in the ab plane and 3.88 along c, with a root mean square of 3.17.", "The resistivity times λ is 30.5 × 10⁻¹⁶ Ω m² in the ab plane and 16.0 along c, with a harmonic mean of 23.4.", "The mean plasma frequency is 1.83 eV for the majority spin and 2.59 eV for the minority spin, which add in squares. In these sums the two spins have 0.22 and 0.12 states per eV and atom, with root-mean-square velocities of 2.78 and 5.33 × 10⁵ m/s. With one relaxation time, the current's spin polarisation is 34%, in favour of the minority spin."]}, "run_times": {"this_property": ["r²SCAN single point with band energies, 5 runs (6 atoms, 1,700 k-points, spin-polarised): from 8 s (bands at 108 k-points) to 19 s (bands at 320 k-points) on 16 vCPUs, summing to 60 s.", "BoltzTraP2, band interpolation and Boltzmann transport, 3 runs (6 atoms, 15 bands): from 17 s (528 irreducible k-points) to 24 s (108 irreducible k-points) on 4 vCPUs (Intel Xeon), summing to 63 s.", "Together these used 20 vCPU-minutes."]}}